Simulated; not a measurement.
{"material": "amorphous SiO₂/largely crystalline HfO₂ with an oxide layer of V, at 10.9×10¹⁴ cations/cm²", "family": "thinner and thicker dipole layers between amorphous silica and largely crystalline hafnia", "design": {"dopant": "V", "codopant": null, "share": 50, "cations": 12}, "added_cations_1e14_per_cm2": {"V": 10.88}, "method": "Learned potentials made this structure. NEP89 quenched the two films, and PET-MAD relaxed them, and then, with every mass set to 25 u, melted the middle of the stack at 5000 K, held it at 3200 K for 4.5 ps, cooled it to 1400 K in 9 ps and then to 100 K, and relaxed it. r²SCAN at 500 eV (PAW, Γ point, dipole correction) then relaxed it for up to 12 steps, towards 0.12 eV/Å. Atoms tagged 0 stayed where the potentials put them, and those tagged 2 moved as one body. The undoped stacks' and crystalline oxides' values were calculated beforehand in the DFT code, with the same PAW files. A threshold shift is the vacuum step of a blank, which is the same stack with a layer of HfO₂, less this stack's. Each film's order is measured by the strongest Bragg peak of its outermost 12 cations, which is 1 in a perfect crystal. With only that many atoms, even a glass has a sizeable peak by chance. They are mostly atoms that are held during the melt, so either film can be less ordered nearer the layer. A cell counts only if a chain of bonds to oxygen joins the silica to the hafnia. By our own rule, a bond is within 1.25 times the sum of two covalent radii, or 3.1 Å for Ag, Cd, Hg, Tl, Pb, Bi and Po. This test wasn't applied to the blank's cells, or to those of the check against measurements. The blank's layer has as many cations as this one. What HSE06 adds to the blank is taken from a blank with eight.", "check_against_measurements": "At this dose the method failed its check. With La, Al and Y, mean shifts from the blank were 0.37 V off, where predicting no shift gives 0.29, though the three came out in the measured order. From the stack with no layer, which wasn't the check's zero, they were 0.20 V off. The measured values were interpolated or scaled from other doses, and the other elements and quantities are unchecked at this one. No measured shift was compared for V.", "limits": "There is no silicon channel, gate metal or fixed charge, and the layer was put at the interface by hand. The potentials have no explicit long-range electrostatics. PET-MAD's energies favour large dipoles more than r²SCAN's do, so it probably exaggerates differences between layers. The slab's free faces can set its gap. The melt's height is fixed by an assumed volume for each oxide, which the added thickness mostly repeats.", "zero_of_the_shifts": "The blank only adds HfO₂ to HfO₂, which should shift nothing, yet its vacuum step lies 0.41 ± 0.05 V from that of the stack with no layer, for an unknown cause. So the zero of these shifts is unsure by about that much, and those from the blank were mostly more negative than the measured ones.", "threshold_shift_of_all_cells_V": {"mean": -0.652, "standard_error": 0.079, "cells": 111, "mean_from_the_stack_with_no_layer": -0.259}, "r2SCAN": {"vacuum_step_hafnia_less_silica_eV": 0.198, "slab_gap_eV": 1.128, "highest_filled_state_shares": {"O": 0.95, "Si": 0.0, "Hf": 0.05, "V": 0.0}, "lowest_empty_state_shares": {"O": 0.29, "Si": 0.02, "Hf": 0.0, "V": 0.69}, "threshold_shift_V": -1.941, "largest_force_left_eV_per_angstrom": 0.401, "dopants": {"V": {"effective_coordination_number": 3.99, "oxygen_bond_angstrom": 1.73, "share_of_its_oxygens_on_Si": 0.18, "share_of_its_oxygens_on_Hf": 0.48}}, "strongest_Bragg_peak_of_the_outermost": {"Hf": 1.0, "Si": 0.71}, "fewest_bonds_to_cut_to_part_the_films": 4, "Si_O_Si_bridges": 44, "oxygens_on_one_Si": 8, "O_O_bonds": 0}, "structure_from_the_learned_potentials": {"cell_angstrom": [10.5, 10.5, 32.0], "elements": "O O O O Si O O Si Si Si O O Si O O O O Si Si O O O O O Si Si O Si O O O O O Si Si Si O Si Si Si Si O O O O O O Si O O O O O O O O O O Si Si Si O O Si O O Si O O O Si O O O O O Hf O O Hf O O O O Hf O O O O O O O Hf O Hf O Hf O O Hf O O Hf Hf Hf Hf O Hf Hf O O Hf O O Hf O O O O O O Hf Hf O Hf O O O O O Hf Hf Hf O O Hf O Hf O O Hf O O O V O O V O V O O O O O V O V O O O O O V O O O V V O O V O O O O V O O O O V O O O V", "tags": "101101000001100010010001011001010111111110001101100101011110111010010001211112222122122111112211122211121112211212122121211121121212222212211222111111111111111111111111111111111111111111", "positions_angstrom": [[2.689, 6.869, 10.2], [8.428, 9.501, 7.527], [1.393, 2.576, 9.562], [2.416, 8.055, 13.964], [6.46, 1.243, 6.05], [0.422, 5.363, 10.463], [7.334, 5.438, 5.768], [0.918, 10.482, 6.565], [5.293, 10.36, 8.295], [8.407, 6.592, 6.226], [3.147, 2.494, 6.134], [1.309, 5.994, 12.772], [6.778, 7.828, 11.057], [2.041, 4.934, 6.104], [6.105, 4.55, 8.017], [6.341, 0.931, 7.643], [4.801, 10.488, 9.879], [0.314, 2.493, 8.377], [7.405, 8.448, 8.222], [2.163, 9.795, 10.053], [0.814, 1.424, 7.287], [8.409, 8.034, 5.395], [5.873, 8.886, 7.834], [4.647, 5.132, 10.276], [0.693, 5.272, 6.972], [6.538, 2.416, 11.064], [7.09, 3.788, 11.729], [3.574, 0.929, 6.179], [9.287, 2.164, 8.77], [5.48, 2.799, 9.875], [3.861, 0.274, 7.654], [5.844, 1.431, 12.222], [2.281, 0.068, 5.667], [0.719, 9.407, 9.379], [7.14, 5.926, 15.357], [2.628, 6.535, 13.486], [7.501, 6.452, 11.494], [1.166, 6.582, 9.73], [9.259, 1.24, 10.143], [0.454, 4.888, 12.005], [3.394, 0.03, 10.785], [7.872, 6.982, 7.718], [10.147, 10.115, 5.616], [5.003, 0.852, 5.381], [6.708, 9.032, 12.194], [0.336, 7.947, 9.927], [0.218, 3.897, 7.636], [7.834, 5.1, 12.364], [2.692, 1.386, 11.375], [9.927, 5.966, 6.2], [1.153, 6.205, 8.199], [5.241, 7.598, 10.602], [7.592, 0.254, 5.39], [8.069, 7.177, 15.85], [3.555, 4.084, 8.144], [7.724, 1.382, 10.611], [7.5, 1.762, 15.329], [10.28, 1.715, 11.331], [1.32, 2.245, 11.15], [6.264, 4.364, 6.386], [4.089, 6.502, 10.888], [9.934, 10.32, 9.751], [3.9, 6.407, 12.485], [4.898, 4.13, 9.058], [0.122, 5.966, 16.602], [6.743, 2.852, 5.936], [3.355, 4.049, 6.519], [1.352, 3.536, 12.112], [0.94, 9.397, 7.769], [4.732, 4.597, 5.83], [8.635, 9.6, 5.918], [7.558, 8.502, 9.823], [4.474, 9.557, 24.804], [5.414, 6.157, 21.142], [10.398, 6.973, 19.111], [5.727, 0.523, 22.354], [3.123, 0.769, 16.633], [7.243, 0.811, 26.564], [1.946, 9.555, 24.598], [0.703, 2.557, 26.186], [7.243, 7.813, 26.575], [3.978, 7.822, 19.679], [7.243, 4.306, 26.57], [4.8, 4.311, 26.612], [4.047, 0.937, 21.051], [4.8, 7.805, 26.615], [4.479, 2.559, 24.799], [8.401, 7.79, 22.879], [8.25, 0.782, 22.89], [3.074, 4.294, 22.989], [5.931, 4.293, 22.714], [1.35, 4.423, 18.713], [5.948, 2.558, 26.193], [9.722, 9.557, 24.807], [1.457, 2.229, 19.226], [6.814, 5.659, 18.515], [6.778, 2.388, 22.446], [4.801, 0.81, 26.615], [7.194, 6.066, 24.615], [5.947, 9.557, 26.196], [0.141, 5.692, 21.154], [5.734, 8.071, 22.465], [7.186, 9.598, 22.25], [0.698, 6.058, 26.189], [1.628, 2.644, 22.544], [9.509, 1.137, 20.959], [3.788, 1.855, 18.643], [3.36, 7.808, 25.084], [5.943, 6.058, 26.196], [5.066, 10.233, 19.659], [10.22, 1.364, 19.171], [8.607, 7.809, 25.097], [0.809, 7.855, 22.299], [7.193, 9.559, 24.611], [6.959, 6.117, 22.453], [4.477, 6.06, 24.796], [10.056, 4.311, 26.617], [2.82, 2.866, 20.886], [1.996, 7.811, 26.562], [3.516, 9.294, 21.594], [9.723, 6.061, 24.803], [1.658, 6.0, 22.532], [1.48, 9.855, 22.146], [8.29, 2.891, 21.18], [3.363, 4.309, 25.081], [3.011, 0.989, 22.88], [0.403, 1.006, 22.608], [1.95, 2.56, 24.598], [2.043, 0.513, 20.425], [1.997, 4.305, 26.555], [4.343, 4.403, 21.341], [3.365, 0.808, 25.081], [8.611, 4.31, 25.096], [10.056, 0.809, 26.615], [9.726, 2.561, 24.803], [0.702, 9.555, 26.188], [3.27, 7.366, 23.031], [8.614, 0.809, 25.093], [1.996, 0.806, 26.552], [8.441, 4.466, 23.053], [9.615, 7.604, 21.015], [1.947, 6.064, 24.602], [10.054, 7.806, 26.619], [7.199, 2.564, 24.609], [1.302, 9.368, 14.408], [6.273, 8.369, 18.256], [6.504, 2.995, 18.245], [6.42, 0.772, 15.936], [9.41, 4.735, 12.443], [7.564, 9.53, 18.984], [5.324, 2.567, 21.012], [8.962, 9.193, 18.36], [3.649, 9.534, 17.387], [4.199, 4.012, 16.679], [7.614, 4.628, 16.228], [4.748, 3.2, 18.157], [4.4, 4.375, 19.221], [9.548, 4.351, 21.691], [3.416, 6.603, 17.252], [1.644, 1.771, 17.306], [9.238, 4.449, 18.577], [0.448, 9.817, 13.155], [10.144, 9.617, 21.082], [4.699, 8.926, 18.661], [4.028, 9.865, 12.19], [2.95, 5.612, 14.767], [4.897, 1.613, 16.203], [4.033, 5.675, 16.141], [9.842, 7.284, 15.657], [7.277, 5.453, 13.828], [7.707, 8.392, 20.525], [0.128, 5.498, 18.309], [5.775, 10.217, 14.428], [0.209, 3.018, 20.986], [2.997, 6.036, 21.066], [0.427, 4.297, 23.028], [7.571, 4.402, 17.965], [8.342, 5.745, 21.038], [7.706, 0.279, 20.336], [9.979, 6.892, 14.146], [5.602, 6.322, 15.643], [4.193, 7.636, 21.589], [6.967, 0.145, 17.402], [0.203, 8.821, 15.75], [2.292, 0.186, 14.922], [5.622, 10.284, 12.766]]}, "structure_after_r2SCAN": {"cell_angstrom": [10.5, 10.5, 32.0], "elements": "O O O O Si O O Si Si Si O O Si O O O O Si Si O O O O O Si Si O Si O O O O O Si Si Si O Si Si Si Si O O O O O O Si O O O O O O O O O O Si Si Si O O Si O O Si O O O Si O O O O O Hf O O Hf O O O O Hf O O O O O O O Hf O Hf O Hf O O Hf O O Hf Hf Hf Hf O Hf Hf O O Hf O O Hf O O O O O O Hf Hf O Hf O O O O O Hf Hf Hf O O Hf O Hf O O Hf O O O V O O V O V O O O O O V O V O O O O O V O O O V V O O V O O O O V O O O O V O O O V", "tags": "101101000001100010010001011001010111111110001101100101011110111010010001211112222122122111112211122211121112211212122121211121121212222212211222111111111111111111111111111111111111111111", "positions_angstrom": [[2.665, 6.856, 10.198], [8.428, 9.501, 7.527], [1.381, 2.598, 9.567], [2.356, 8.004, 14.107], [6.46, 1.243, 6.05], [0.378, 5.366, 10.438], [7.334, 5.438, 5.768], [0.918, 10.482, 6.565], [5.293, 10.36, 8.295], [8.407, 6.592, 6.226], [3.147, 2.494, 6.134], [1.154, 6.128, 12.732], [6.718, 7.833, 11.106], [2.041, 4.934, 6.104], [6.105, 4.55, 8.017], [6.341, 0.931, 7.643], [4.785, 10.499, 9.874], [0.314, 2.493, 8.377], [7.405, 8.448, 8.222], [2.14, 9.829, 10.056], [0.814, 1.424, 7.287], [8.409, 8.034, 5.395], [5.873, 8.886, 7.834], [4.626, 5.122, 10.285], [0.693, 5.272, 6.972], [6.499, 2.388, 11.046], [7.035, 3.778, 11.662], [3.574, 0.929, 6.179], [9.287, 2.164, 8.77], [5.447, 2.773, 9.846], [3.861, 0.274, 7.654], [5.807, 1.426, 12.217], [2.281, 0.068, 5.667], [0.707, 9.418, 9.381], [6.901, 5.642, 15.403], [2.499, 6.507, 13.531], [7.404, 6.464, 11.628], [1.143, 6.584, 9.73], [9.249, 1.248, 10.148], [0.376, 4.936, 11.995], [3.375, 0.066, 10.782], [7.872, 6.982, 7.718], [10.147, 10.115, 5.616], [5.003, 0.852, 5.381], [6.65, 9.053, 12.223], [0.324, 7.956, 9.919], [0.218, 3.897, 7.636], [7.747, 5.05, 12.392], [2.682, 1.433, 11.373], [9.927, 5.966, 6.2], [1.153, 6.205, 8.199], [5.178, 7.585, 10.672], [7.592, 0.254, 5.39], [7.841, 6.904, 15.848], [3.555, 4.084, 8.144], [7.706, 1.377, 10.595], [6.849, 1.747, 15.842], [10.275, 1.731, 11.33], [1.306, 2.295, 11.161], [6.264, 4.364, 6.386], [4.036, 6.472, 10.933], [9.921, 10.328, 9.751], [3.771, 6.349, 12.518], [4.898, 4.13, 9.058], [-0.356, 5.778, 17.285], [6.743, 2.852, 5.936], [3.355, 4.049, 6.519], [1.311, 3.601, 12.11], [0.94, 9.397, 7.769], [4.732, 4.597, 5.83], [8.635, 9.6, 5.918], [7.509, 8.451, 9.836], [3.45, 9.362, 25.201], [4.431, 5.967, 21.536], [9.671, 6.962, 19.637], [4.752, 0.327, 22.767], [2.39, 0.686, 16.966], [6.219, 0.615, 26.961], [0.922, 9.36, 24.995], [-0.321, 2.362, 26.584], [6.219, 7.618, 26.973], [3.049, 7.626, 19.997], [6.219, 4.11, 26.967], [3.776, 4.116, 27.01], [3.102, 0.718, 21.485], [3.776, 7.61, 27.012], [3.455, 2.364, 25.196], [7.387, 7.608, 23.291], [7.265, 0.59, 23.28], [2.063, 4.104, 23.351], [4.933, 4.102, 23.09], [0.562, 4.239, 19.334], [4.924, 2.362, 26.59], [8.698, 9.361, 25.204], [0.506, 2.005, 19.612], [6.028, 5.572, 18.457], [5.816, 2.205, 22.848], [3.777, 0.614, 27.012], [6.17, 5.87, 25.012], [4.923, 9.362, 26.593], [-0.798, 5.444, 21.491], [4.737, 7.885, 22.823], [6.185, 9.393, 22.69], [-0.326, 5.862, 26.586], [0.66, 2.442, 22.931], [8.545, 0.95, 21.344], [3.178, 1.798, 18.773], [2.336, 7.612, 25.481], [4.919, 5.863, 26.593], [4.085, 10.049, 20.033], [9.246, 1.227, 19.541], [7.583, 7.614, 25.494], [-0.202, 7.646, 22.731], [6.169, 9.364, 25.008], [5.961, 5.951, 22.857], [3.453, 5.864, 25.193], [9.032, 4.116, 27.014], [1.901, 2.629, 21.252], [0.972, 7.615, 26.959], [2.504, 9.08, 21.943], [8.699, 5.866, 25.2], [0.678, 5.806, 22.927], [0.502, 9.647, 22.546], [7.337, 2.706, 21.587], [2.339, 4.113, 25.478], [2.019, 0.779, 23.274], [-0.563, 0.81, 22.993], [0.926, 2.365, 24.995], [1.098, 0.334, 20.777], [0.973, 4.109, 26.952], [3.381, 4.19, 21.716], [2.341, 0.612, 25.478], [7.587, 4.114, 25.493], [9.032, 0.614, 27.013], [8.702, 2.366, 25.2], [-0.322, 9.36, 26.585], [2.277, 7.174, 23.417], [7.59, 0.613, 25.49], [0.972, 0.61, 26.949], [7.418, 4.252, 23.442], [8.659, 7.428, 21.425], [0.923, 5.869, 24.999], [9.03, 7.61, 27.017], [6.175, 2.368, 25.006], [1.016, 9.122, 14.54], [5.362, 8.234, 18.63], [5.84, 2.924, 18.523], [5.753, 0.661, 16.21], [9.328, 4.731, 12.37], [6.634, 9.351, 19.402], [4.377, 2.355, 21.403], [8.038, 9.037, 18.775], [2.746, 9.428, 17.723], [3.684, 3.991, 16.938], [7.246, 4.411, 16.414], [4.076, 3.193, 18.484], [3.634, 4.284, 19.606], [8.572, 4.147, 22.114], [3.227, 6.695, 17.162], [0.868, 1.59, 17.717], [8.429, 4.435, 19.022], [0.185, 9.453, 13.232], [9.193, 9.436, 21.475], [3.761, 8.754, 18.999], [3.96, 9.879, 12.184], [2.718, 5.478, 14.756], [4.155, 1.366, 16.245], [3.748, 5.572, 16.185], [9.621, 6.808, 15.935], [7.185, 5.184, 13.883], [6.754, 8.231, 20.93], [-0.595, 5.394, 18.981], [5.578, 10.211, 14.442], [-0.748, 2.819, 21.398], [2.027, 5.876, 21.44], [-0.59, 4.104, 23.434], [6.896, 4.297, 18.143], [7.381, 5.584, 21.464], [6.736, 0.131, 20.705], [10.002, 5.941, 14.673], [5.34, 6.03, 15.556], [3.178, 7.408, 21.934], [6.084, -0.026, 17.701], [-0.064, 8.359, 15.769], [1.66, 0.07, 15.177], [5.545, 10.289, 12.801]]}, "notes_on_the_results": {"note": "This is one small cell. Its step scatters from cell to cell by 0.6 to 1.2 V, depending on the layer, so only the mean of many is a prediction. A state's shares are as the DFT code divides it among the atoms, and another division would give other shares. In 27 of the 111 cells in the mean, cutting 3 bonds or fewer would part the two films. The other 84 have a mean shift of −0.61 ± 0.08 V."}, "run_times": ["melt and quench of 2 cells with the learned potential PET-MAD, 64 runs (186 atoms): 2,496 to 8,073 s each on 4 vCPUs (AMD EPYC, Intel Xeon).", "r²SCAN relaxation, 127 runs (186 atoms): 136 to 1,476 s each on 16 vCPUs (AMD EPYC, Intel Xeon).", "HSE06 single point, 4 runs (186 atoms): 783 to 1,793 s each on 16 vCPUs (AMD EPYC, Intel Xeon)."]}